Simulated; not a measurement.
{"formula": "Tl3Ce3InS8", "space_group": "R-3m", "property": "band gap", "method": {"name": "HSE06, without phonons or spin–orbit coupling", "program": "dft", "known_error": "We have no test on such magnets, and in our tests on 44 magnetic insulators of 3d metals HSE06 missed the measured gap by 0.7 eV on average."}, "notes": ["The least direct gap is taken within one spin.", "Spin–orbit coupling, which is left out, may narrow this gap.", "In our tests on 202 insulators with thallium, it took 0.15 eV off the gap in the median, and up to 1.0.", "HSE06 with spin–orbit coupling isn't set up here for magnets.", "Coordinates of k are in the reciprocal axes of the conventional cell.", "The remaining notes are on the crystal's structure and ground state.", "r²SCAN leaves the 4f electron of trivalent Ce at the Fermi level, which can make an insulator a metal. A partly filled 4f shell has several states in r²SCAN, and a calculation can end in one that is up to 0.1 eV per atom above the lowest.", "r²SCAN+rVV10 can give a metal moments that are too large, or that the real one lacks, and can choose the wrong order."], "caution": "Some of these results are doubtful; see the notes after them.", "structure": {"cell": {"a": 8.117, "c": 22.392}, "sites": [["Tl", "9d", 0.5, 0, 0.5], ["Ce", "9e", 0.5, 0, 0], ["In", "3a", 0, 0, 0], ["S", "6c", 0, 0, 0.265], ["S", "18h", 0.1599, 0.8401, 0.0658]], "relaxed_in": "r²SCAN+rVV10", "starting_structure": "a calculated one from the Alexandria database"}, "values": {"band_gap_eV": 1.04, "gap_type": "between opposite spins", "valence_top_at": "zone-boundary point k = (0, 0, 1.5)", "conduction_bottom_at": "Γ", "least_direct_gap_eV": 1.29, "least_direct_gap_at": "zone-boundary point k = (0, 0, 1.5)", "band_gap_with_spin_orbit_eV": null, "sizes_of_the_largest_moments_within_atomic_spheres_μB": {"Ce": 0.98}}, "ground_state": {"method": "r²SCAN+rVV10", "program": "dft", "energy_above_hull_meV_per_atom": 72, "band_gap_eV": 0.0, "band_gap_with_spin_orbit_eV": 0.0, "magnetic_order": "ferrimagnetic", "kind_of_order_is_decided_in_this_method": false}, "notes_on_the_results": {"notes": ["The valence top is in the majority spin, and the conduction bottom in the other.", "HSE06's state is the lower of two that were found with the d or f orbitals filled differently, by 9 meV per atom.", "HSE06's run for the gap ends with other moments than the ground state's: the net moment per formula unit goes from 0.67 to 0.00 μB.", "The structure was relaxed as a metal's, since r²SCAN+rVV10 leaves it no gap.", "The remaining notes are on the crystal's structure and ground state.", "The magnetic order is undecided, since the lowest states are too close to rank with confidence.", "The magnetic order is in doubt, since the runs that ranked the orders may have filled the orbitals differently.", "The ground state's Fermi level lies less than 0.1 eV above a gap of about 0.7 eV, with 2 electrons between them for every 15 atoms, and less than 0.1 eV below a gap of about 0.6 eV, with 1 hole between them for every 15 atoms."]}, "run_times": {"this_property": ["HSE06 single point with band energies (15 atoms, 36 k-points, bands at 5 k-points, spin-polarised): 74 min on 16 vCPUs (AMD EPYC).", "HSE06 single point with band energies, 2 runs (15 atoms, 36 k-points, spin-polarised): 26 min (bands at 8 k-points) and 29 min (bands at 5 k-points) on 32 vCPUs (Intel Xeon).", "PBEsol+U single point, with its SCF unconverged (15 atoms, 9 k-points, spin-polarised): 2.5 min on 4 vCPUs (Intel Xeon).", "PBEsol+U single point, 2 runs (15 atoms, 9 k-points, spin-polarised): 35 s to 8.9 min each on 4 vCPUs (Intel Xeon).", "PBEsol+U search for the lowest filling of the orbitals (15 atoms, 9 k-points, spin-polarised, light settings): 89 s on 4 vCPUs (Intel Xeon).", "Together these used 50 vCPU-hours."]}}